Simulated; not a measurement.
{"formula": "Pb3BiV3O12", "space_group": "Cc", "property": "the band gap as a Kohn–Sham gap plus an explicit derivative discontinuity", "method": {"name": "the GLLB-SC potential, starting from the crystal as relaxed in r²SCAN", "program": "GPAW 26.7.0", "run_in": "GLLB-SC", "in_general": "Kuisma and colleagues' potential (2010) models exact exchange, and jumps when an electron is added. It runs self-consistently on the ground state's structure, in any antiferromagnetic order, without spin–orbit coupling. Against measured gaps (Tran and Blaha's list, 2017), at measured cells, ours err by 0.35 eV without bias for 29 common s–p semiconductors. They average 0.8 eV too high for 19 wide-gap insulators, and 0.9 too low for four copper(I) compounds. GPAW gives the levels and the discontinuity, and our own scripts find the band edges. Any check in JDFTx uses pseudopotentials from an atomic solver of our own, since it can't read GPAW's files.", "caveats": ["The real crystal is cubic, with Pb and Bi mixed on one site. This is an ordered model of it."]}, "values": {"band_gap_in_GLLB-SC_in_eV": 3.73, "excess_of_the_least_direct_gap_over_the_band_gap_in_GLLB-SC_in_eV": 0.08}, "structure": {"cell": {"a": 10.793, "b": 15.259, "c": 9.339, "beta": 125.29}, "sites": [["Pb", "4a", 0, -0.0011, 0], ["Pb", "4a", 0.0828, 0.4217, 0.3463], ["Pb", "4a", 0.0958, 0.2506, 0.6848], ["Bi", "4a", 0.3375, 0.1646, 0.3456], ["V", "4a", 0.2526, 0.3719, 0.0987], ["V", "4a", 0.3135, 0.0628, 0.9693], ["V", "4a", 0.4429, 0.3104, 0.7148], ["O", "4a", 0.0514, 0.1165, 0.1912], ["O", "4a", 0.068, 0.3469, 0.9228], ["O", "4a", 0.1491, 0.0799, 0.7709], ["O", "4a", 0.2529, 0.3288, 0.5703], ["O", "4a", 0.2594, 0.4041, 0.2769], ["O", "4a", 0.2826, 0.0776, 0.1304], ["O", "4a", 0.3141, 0.4564, 0.037], ["O", "4a", 0.3626, 0.2798, 0.1536], ["O", "4a", 0.3806, 0.0427, 0.4876], ["O", "4a", 0.4449, 0.1335, 0.9941], ["O", "4a", 0.4794, 0.2067, 0.6742], ["O", "4a", 0.4879, 0.3211, 0.9214]], "relaxed_in": "r²SCAN", "starting_structure": "a calculated one from the Materials Project"}, "notes_on_the_results": {"notes": ["Band gap in GLLB-SC, by GPAW, on the structure that r²SCAN gave: 3.73 eV, indirect, from the zone-boundary point k = (1, 0, −0.5) to a point near k = (0.07, 0, −0.46). The least direct gap is 3.81 eV, at a point near k = (0.03, 1, −0.43). Here k is in the reciprocal axes of the conventional cell.", "The Kohn–Sham levels lie 2.94 eV apart, and the derivative discontinuity raises the empty ones by 0.78 eV.", "Band gap in r²SCAN itself, by our DFT code in the ground state: 2.87 eV, indirect, from the zone-boundary point k = (1, 0, −0.5) to a point near k = (0, 0.5, 0)."]}, "run_times": {"this_calculation": ["GPAW, GLLB-SC ground state and band-edge search (38 atoms, 3×3×3 k-mesh): 1.7 h on 16 vCPUs (AMD EPYC)."]}}